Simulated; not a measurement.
{"formula": "SiO2", "space_group": "P4_12_12", "property": "quasiparticle band gap", "method": {"name": "G₀W₀ from r²SCAN, without phonons or spin–orbit coupling", "program": "dft", "known_error": "In our tests on 11 crystals to which it gave over 7 eV, G₀W₀ from r²SCAN missed the measured band gap by 0.45 eV on average and by up to 0.9, and was too wide in all five oxides and too narrow in three of four fluorides."}, "notes": ["Excitons absorb light below this gap: by some tens of meV in a covalent semiconductor, by up to several tenths of an eV in an oxide, and by 1 to 4 eV where molecular ions or separate groups, such as NO₂⁻ or VO₄³⁻, hold them.", "The DFT code gives the quasiparticle levels, and our own scripts extrapolate them in plane waves and k-points and interpolate them onto a denser mesh of k-points.", "The remaining notes are on the crystal's structure and ground state.", "A real form can lie above another if it is made at high pressure or temperature. DFT can also misrank two forms, as r²SCAN puts rutile above anatase, and hcp Co above bcc."], "caution": "Some of these results are doubtful; see the notes after them.", "values": {"band_gap_eV": 9.6, "gap_type": "direct", "valence_top_at": "Γ", "conduction_bottom_at": "Γ", "least_direct_gap_eV": 9.6, "numerical_error_eV": 0.11, "quasiparticle_weight_at_valence_top": 0.82, "quasiparticle_weight_at_conduction_bottom": 0.89, "gap_between_the_same_states_in_r²SCAN_eV": 6.34, "gap_between_the_same_states_with_bare_exchange_eV": 15.8}, "measured": ["Measured on SiO2 (amorphous, fused silica): band gap 9.0 eV (298 K).", "Measured on SiO2 (amorphous): band gap 8.9 eV (approximate).", "Measured on SiO2 (quartz, P3121): band gap 9.0 eV (approximate).", "Measured on SiO2 (P42/mnm): optical gap 8.75 eV (single crystal, 290 K, optical absorption threshold)."], "structure": {"cell": {"a": 4.982, "c": 6.921}, "sites": [["Si", "4a", 0.1979, 0.1979, 0], ["O", "8b", 0.1086, 0.7617, 0.4311]], "relaxed_in": "r²SCAN", "starting_structure": "a calculated one from the Materials Project"}, "ground_state": {"method": "r²SCAN", "program": "dft", "energy_above_hull_meV_per_atom": 7, "band_gap_eV": 6.34, "magnetic_order": "none"}, "notes_on_the_results": {"notes": ["Those differ slightly, which adds to the error of any difference between the runs, and can by itself fail a check.", "On 32 k-points, with the screening and the empty bands cut off at 100 eV, G₀W₀'s gap is an unconverged 8.87 eV. Extrapolating the mesh, from 16 and 32 points, changes that by −0.01 eV. Extrapolating the basis, by runs with harder PAW files and cutoffs of up to 260 eV on a coarser mesh, and by a remainder that is fitted to higher cutoffs in small cells, changes it by +0.74 eV. The numerical error is about ±0.11 eV, mostly from the basis.", "Leaving out phonons usually makes so wide a gap wider than the real one, but G₀W₀ itself can fall short here, and the two errors then partly cancel: against measured gaps with the phonons' narrowing removed, G₀W₀ from r²SCAN was 0.3 eV too narrow in MgO and 0.9 in LiF.", "The remaining notes are on the crystal's structure and ground state.", "The crystal's relaxation began in space group P2_12_12_1 with 24 atoms in the primitive cell, and ended within 0.03 Å of the higher symmetry of space group P4_12_12.", "The crystal lies 7 meV per atom above another structure of this formula, a measured one (COD 9005017) in space group P3_221."]}, "run_times": {"this_property": ["G₀W₀@r²SCAN quasiparticle energies with their ground state, 3 runs (12 atoms, 422 bands, 100 eV screening cutoff): from 7 s (4 k-points) to 27 s (32 k-points) on 4 vCPUs (AMD EPYC), summing to 50 s.", "G₀W₀@r²SCAN quasiparticle energies with their ground state, 3 runs (12 atoms, 4 k-points): from 33 s (452 bands, 105 eV screening cutoff) to 15 min (1,668 bands, 260 eV screening cutoff) on 4 vCPUs (AMD EPYC), summing to 17 min.", "r²SCAN single point with band energies (12 atoms, 64 k-points, bands at 5 k-points): 8 s on 4 vCPUs (AMD EPYC).", "Together these used 72 vCPU-minutes."]}}